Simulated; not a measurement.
{"material": "amorphous Ge₂₅As₁₄Se₆₁", "nominal_atomic_percent": {"As": 14.0, "Ge": 25.0, "Se": 61.0}, "how_its_cells_were_made": "A learned potential (a NEP) cooled 6 melts of about 100 atoms (starting temperature 1200 K) at 0.7 K/ps, under 0.3 GPa, and another, PET-MAD, annealed them. VASP, in r²SCAN+rVV10 without spin, then relaxed each glass's atoms and volume at 0 K. The melts were cooled under a load, which was chosen to bring six trial glasses near their measured densities. So fast a quench leaves more disorder than a real glass has, and the composition may really crystallise or unmix.", "cell": "Number 4 of 6. One cell's values scatter about the glass's.", "atoms_in_the_cell": {"As": 14, "Ge": 25, "Se": 61}, "structure": {"method": "A learned potential's quench, last relaxed in r²SCAN+rVV10 by our DFT code.", "cubic_cell_side_angstrom": 14.355, "positions_angstrom": {"As": [[3.01, 0.11, 1.01], [3.6, 10.65, 11.66], [10.59, 7.03, 3.88], [0.26, 1.5, 12.25], [5.14, 6.56, 12.7], [4.51, 6.87, 0.78], [11.57, 1.69, 14.06], [10.02, 14.11, 14.07], [12.81, 7.71, 2.83], [10.33, 9.23, 7.03], [7.02, 5.09, 7.46], [3.31, 9.79, 3.41], [1.13, 7.58, 5.54], [9.62, 3.33, 5.18]], "Ge": [[2.08, 3.84, 0.39], [5.48, 4.36, 13.7], [5.34, 12.65, 3.52], [12.39, 1.31, 6.1], [9.59, 8.18, 10.45], [8.98, 11.72, 10.03], [8.82, 13.13, 2.67], [5.13, 7.56, 5.77], [11.85, 6.7, 12.66], [1.85, 11.51, 0.58], [1.32, 8.01, 12.47], [6.07, 3.33, 6.06], [4.21, 1.6, 8.79], [0.2, 4.68, 11.32], [10.29, 10.47, 2.56], [3.68, 12.75, 10.31], [13.83, 1.85, 2.64], [1.21, 11.26, 11.51], [1.57, 8.93, 8.77], [8.54, 5.57, 12.79], [4.06, 11.09, 6.87], [2.8, 4.56, 7.49], [3.52, 1.2, 5.49], [12.74, 4.95, 4.8], [11.27, 12.53, 8.11]], "Se": [[0.78, 5.46, 4.52], [0.25, 7.22, 7.81], [4.52, 3.84, 9.27], [3.71, 8.99, 9.91], [10.16, 0.98, 5.41], [5.16, 12.38, 8.5], [4.66, 0.5, 10.87], [7.23, 7.39, 13.58], [7.82, 9.62, 9.87], [2.01, 6.09, 11.07], [7.46, 2.89, 4.19], [11.4, 8.28, 8.98], [13.26, 0.36, 0.85], [8.92, 12.96, 8.0], [10.58, 8.71, 12.52], [1.78, 2.64, 2.46], [5.33, 10.57, 2.38], [9.14, 4.01, 7.47], [3.93, 3.93, 5.26], [1.31, 13.14, 10.06], [9.15, 8.99, 3.98], [10.95, 12.56, 3.52], [1.75, 10.59, 7.06], [13.79, 7.12, 13.85], [10.52, 5.28, 14.04], [14.28, 3.67, 13.59], [3.72, 12.54, 13.94], [8.82, 5.92, 10.46], [5.56, 4.88, 1.66], [5.75, 1.07, 6.94], [5.04, 0.32, 2.3], [7.51, 3.43, 12.92], [12.73, 3.51, 6.82], [5.89, 9.73, 6.27], [12.29, 1.22, 11.81], [8.78, 0.81, 1.5], [3.68, 2.83, 13.3], [7.19, 6.47, 5.43], [2.03, 9.31, 1.39], [2.23, 1.08, 7.63], [7.4, 13.03, 4.58], [3.6, 12.71, 5.16], [7.72, 12.51, 11.86], [2.18, 6.16, 0.77], [8.62, 0.3, 12.18], [14.33, 9.46, 10.54], [11.26, 7.17, 6.16], [13.87, 9.08, 4.48], [4.04, 6.8, 7.68], [1.58, 13.02, 2.36], [11.31, 11.81, 10.4], [8.54, 11.31, 1.15], [12.11, 10.87, 6.64], [12.29, 3.58, 2.78], [14.11, 0.54, 4.62], [14.32, 11.46, 13.5], [0.72, 2.68, 10.18], [12.06, 9.45, 1.38], [12.8, 0.01, 8.06], [3.92, 7.45, 3.7], [12.39, 5.44, 10.69]]}}, "density": {"method": "The volume that VASP's r²SCAN+rVV10 gave after the learned potential's quench.", "known_error": "It was about 4% under the measured density in 32 chalcogenide glasses and films.", "g_per_cm3": 4.31}, "thermal_conductivity": {"method": "Calculated by the harmonic theory of Allen and Feldman, in r²SCAN+rVV10 without spin, by our plane-wave PAW DFT code. That relaxed the cell's atoms again at its volume, to 0.003 eV/Å, and found its force constants by perturbation theory, at 300 eV and Γ. They were interpolated to 4×4×4 wavevectors, with the long-ranged forces of the Born charges. A mode's diffusivity sums its couplings to the others by the heat flux, and we gave that sum's delta function a Gaussian's standard deviation of 0.41 meV, which is four spacings of the lower half of the modes. The modes have Bose–Einstein statistics, and the structure is frozen at every temperature. Anharmonicity, the long free paths of sound waves, any electrons' heat and a film's interfaces are left out.", "known_error": "It usually reads low, and it failed its check on changes. For about 35 chalcogenide glasses and films at room temperature, it gave a median of about 0.75 of the measured value, and 0.6 to 1.15 for eight in ten. Most bulk selenides read about 0.7, as did Ge₂Sb₂Te₅, the best-measured film, while one laboratory's films and two Te-rich glasses mostly read high. It followed the changes among bulk Ge–Ga–Se glasses, but among like tellurides it did worse than assuming none. Other temperatures are unchecked, and many such glasses soften or crystallise below 600 K.", "at_300_k_w_per_m_k": 0.154, "along_x_y_and_z_at_300_k_w_per_m_k": [0.144, 0.167, 0.15], "by_temperature_w_per_m_k": {"100 K": 0.136, "150 K": 0.146, "200 K": 0.15, "250 K": 0.152, "300 K": 0.154, "400 K": 0.155, "500 K": 0.156, "600 K": 0.156}}, "dielectric_response": {"method": "Perturbation theory in r²SCAN+rVV10 by our DFT code, on one shifted k-point, with the ions' part from the harmonic modes at Γ. One soft mode can dominate that part in a cell.", "known_error": "These weren't checked against measurements, and defect levels in a quenched cell's gap can inflate them. In 99 chalcogenide cells the electronic constant was a median 6% above that of a method in VASP, and the static one 9%.", "electronic_dielectric_constant": 7.16, "static_dielectric_constant": 10.2, "mean_born_charges_e": {"As": 1.35, "Ge": 2.4, "Se": -1.29}}, "run_times": ["r²SCAN+rVV10 relaxation, perturbation theory with a field and Allen–Feldman sums in our DFT code (100 atoms): 1,166 s on 16 vCPUs (AMD EPYC)."]}